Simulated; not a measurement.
{"step": "the O vacancy + H₂ → 2 H on its cations", "site": "a vacancy of O", "place": "2.4 Å into the amorphous La₂O₃ from interface 1, amorphous La₂O₃ under amorphous SiO₂", "stack": "amorphous La₂O₃ on amorphous SiO₂", "series": ["the reactions of one O vacancy (at O62, a vacancy of O) in a stack of amorphous La₂O₃ on amorphous SiO₂, by the reagent", "the step the O vacancy + H₂ → 2 H on its cations, at the O vacancy of amorphous La₂O₃ in a stack of amorphous La₂O₃ on amorphous SiO₂, by its depth at interface 1, amorphous La₂O₃ under amorphous SiO₂"], "model": "The clean cell has 195 atoms and is 11.0 × 11.0 Å in the plane. It repeats 13 Å of amorphous La₂O₃ and 13 Å of amorphous SiO₂, with no vacuum. The periodic stack has 13 Å of amorphous La₂O₃ and 13 Å of amorphous SiO₂, with two abrupt interfaces and no hydrogen. Both glasses were melted and quenched together, with walls to keep their cations from mixing, on the learned potential NEP89, and then annealed on the learned potential PET-MAD, while a restraint kept the layers from polarising along the normal. This one was chosen from 8 that r²SCAN relaxed, by their energies, gaps, built-in fields and odd coordinations. r²SCAN aged it by keeping whichever of 280 local disturbances lowered it, and relaxed its atoms and its period at a fixed area. It is one model of many possible local structures.", "method": "Plane-wave PAW DFT in our DFT code, with waves that fade out about a cutoff of 510 eV and end at 561, the one k-point (¼, ¼, ¼) and 0.01 eV of Gaussian smearing. A model of springs sketched routes for this step, with its possible partners and the sides from which they meet. PET-MAD and another learned potential followed those, and proposed 4 routes. The meta-GGA r²SCAN took a single point at each one's top, and relaxed the ends of the lowest 3, with all atoms free in a fixed lattice. It ran a climbing-image nudged elastic band of five inner images on 1 of them. The screened hybrid HSE06 then relaxed that route's ends and band again. The values in the double range-separated hybrid HISS are single points on HSE06's structures. The values in r²SCAN+rVV10 and the GGA RPBE are single points on r²SCAN's structures. The periodic images of each stage's fitted dipole are removed by this study's own model of layered dielectrics. Every functional's start, top and end were solved with a search for lower electronic states. This is one step at one site of one model, and another mechanism can be lower. The energies have no vibrations, tunnelling or temperature.", "known_errors": "Against 10 measured activation energies of H₂'s reaction with dangling bonds and of the H's loss, with zero-point terms, HSE06 was 0.35 eV off on average (16% of their size). That missed our marks, but beat predicting no change between like cases. The others' mean misses were: HISS 0.36 eV (17%), r²SCAN 0.39 eV (18%). At the Si and Ge of a channel, its barriers counted from H₂ in the gas were on average 0.33 eV too low (21%), and its energies to free an H atom 0.48 eV too high (18%). Some of the measured barriers count from H₂ dissolved in the oxide, which could move that first error by 0.1 eV (6%) either way. Those are all in Si, SiGe, SiC or SiO₂, and no other material's, passivant's or step's energy was checked. In 162 cases drawn at random, a wider search from another seed found a top over 0.1 eV lower in r²SCAN for 11, by up to 1.05 eV (65% of its barrier). In 124 cases, VASP's r²SCAN barrier on the same structures differed by 0.01 eV on average (0.9%). A site alone was relaxed once from the clean stack's structure, with no search for lower forms. ", "notes": ["In HSE06 and r²SCAN the start reacted as it relaxed, so it was relaxed again with La15–H196, La12–H197 and La24–H196 held apart, at about a learned potential's distance. It is no minimum, and energies that count from it depend on that distance.", "In HSE06 and r²SCAN the program warned that the band's barrier is doubtful.", "In HSE06 and r²SCAN no point of the path is higher than its start, which stands for the top.", "The two paths differ in whether La19–O177 changes, so some of the functionals' spread may come from that.", "In HSE06, HISS, r²SCAN, r²SCAN+rVV10 and RPBE the start is lower with more unpaired spins than the path had, and has that state's energy, without a relaxation of its own.", "In HSE06, HISS, r²SCAN, r²SCAN+rVV10 and RPBE the top is lower with more unpaired spins than the path had, and has that state's energy, without a relaxation of its own."], "conventions": "The reaction energy is the end's less the start's. Each is this route's own local minimum, with the reactants or the products side by side, and their lowest form can lie well under it. Atoms keep their numbers in the clean stack, but for added ones and the site's own H, which follow those, and z runs across the layers. Each near atom is given in one periodic image, so a bond may cross the cell's edge. An IAO charge is an atom's charge in our DFT code's intrinsic atomic orbitals.", "bonds_in_HSE06": {"broken": ["La19–O177", "La20–O73", "La34–H196", "H196–H197"], "formed": ["La12–H197", "La15–H196", "La15–H197", "La24–H196", "La25–H197"]}, "barrier_eV": {"HSE06": 0.0, "HISS": 0.0, "r²SCAN": 0.0, "r²SCAN+rVV10": 0.0, "RPBE": 0.0}, "reverse_barrier_eV": {"HSE06": 1.74, "HISS": 1.82, "r²SCAN": 1.66, "r²SCAN+rVV10": 1.59, "RPBE": 1.65}, "reaction_energy_eV": {"HSE06": -1.74, "HISS": -1.82, "r²SCAN": -1.66, "r²SCAN+rVV10": -1.59, "RPBE": -1.65}, "eV over the neutral site alone and H₂ in the gas": {"start": {"HSE06": 0.26, "HISS": 0.22, "r²SCAN": 0.14, "r²SCAN+rVV10": 0.04, "RPBE": 0.44}, "top": {"HSE06": 0.26, "HISS": 0.22, "r²SCAN": 0.14, "r²SCAN+rVV10": 0.04, "RPBE": 0.44}, "end": {"HSE06": -1.48, "HISS": -1.6, "r²SCAN": -1.52, "r²SCAN+rVV10": -1.55, "RPBE": -1.21}}, "agreement_of_the_functionals": {"spread_of_the_barrier": "0.00 eV, where HSE06's barrier is 0.00 eV", "all_give_the_reaction_energy_one_sign": true}, "paths": {"HSE06": {"distance_along_it_angstrom": [0.0, 0.58, 1.33, 2.06, 2.73, 3.45, 4.18], "uncorrected_energy_eV": [0.0, -0.09, -0.18, -0.35, -1.31, -1.71, -1.75], "lengths_angstrom": {"La12–H197": [3.1, 3.14, 2.77, 2.55, 2.54, 2.57, 2.56], "La15–H196": [3.82, 3.22, 2.78, 2.51, 2.51, 2.61, 2.53], "La15–H197": [3.62, 3.53, 3.04, 2.58, 2.54, 2.53, 2.49], "La19–O177": [2.84, 2.9, 3.0, 3.06, 3.08, 3.1, 3.18], "La20–O73": [2.94, 2.93, 2.94, 3.0, 3.03, 3.16, 3.37], "La24–H196": [4.98, 4.82, 4.43, 3.96, 3.43, 2.79, 2.67], "La25–H197": [3.46, 3.37, 3.16, 2.97, 2.61, 2.58, 2.77], "La34–H196": [2.8, 2.78, 2.8, 2.78, 2.82, 3.11, 3.41], "H196–H197": [0.76, 0.77, 0.81, 1.14, 1.99, 2.59, 2.57]}}, "r²SCAN": {"distance_along_it_angstrom": [0.0, 0.65, 1.37, 2.11, 2.81, 3.39, 3.89], "uncorrected_energy_eV": [0.0, -0.13, -0.23, -0.67, -1.52, -1.68, -1.7], "lengths_angstrom": {"La12–H197": [3.1, 3.01, 2.67, 2.52, 2.56, 2.56, 2.57], "La15–H196": [3.82, 3.13, 2.74, 2.53, 2.62, 2.61, 2.57], "La15–H197": [3.64, 3.47, 2.97, 2.64, 2.62, 2.55, 2.54], "La20–O73": [2.83, 2.82, 2.82, 2.85, 2.89, 3.01, 3.17], "La24–H196": [4.98, 4.72, 4.33, 3.76, 3.15, 2.76, 2.67], "La25–H197": [3.5, 3.37, 3.17, 2.93, 2.62, 2.67, 2.74], "La34–H196": [2.77, 2.76, 2.77, 2.74, 2.85, 3.13, 3.32], "H196–H197": [0.76, 0.79, 0.86, 1.46, 2.31, 2.57, 2.59]}}}, "hydrogen's_vibrations_in_r²SCAN": {"moving_atoms_with_all_others_held": ["H196", "H197"], "harmonic_modes_per_cm": {"start": ["279i", 312, 372, 475, 777, 4002], "top": ["279i", 312, 372, 475, 777, 4002], "end": [387, 592, 650, 725, 818, 882], "H₂ in the gas": [4437]}, "zero_point_energy_to_add_eV": {"barrier": {"H": 0.0, "D": 0.0}, "top_over_H₂_in_the_gas": {"H": 0.09, "D": 0.07}, "reverse_barrier": {"H": 0.117, "D": 0.083}, "reaction_energy": {"H": -0.117, "D": -0.083}}}, "electrons_in_HSE06": {"gap of amorphous La₂O₃, eV": 4.72, "start": {"iao_charges": {"H196": 0.03, "H197": 0.02, "La15": 1.08, "La12": 0.9, "La24": 0.98, "La34": 1.06}, "hirshfeld_spins": {"La3": 0.09, "La15": -0.09, "La34": 0.07, "La7": -0.05}, "localised orbitals over the valence edge of amorphous La₂O₃": [{"eV": 3.44, "spin": "up", "filling": 1.0, "largest_shares": {"La24": 0.17, "H196": 0.15, "La3": 0.11, "La12": 0.1}}, {"eV": 3.51, "spin": "down", "filling": 1.0, "largest_shares": {"La15": 0.17, "La24": 0.14, "La12": 0.12, "H196": 0.08}}, {"eV": 4.82, "spin": "down", "filling": 0.0, "largest_shares": {"La7": 0.09, "La15": 0.09, "H196": 0.07, "La24": 0.07}}]}, "top": {"iao_charges": {"H196": 0.03, "H197": 0.02, "La15": 1.08, "La12": 0.9, "La24": 0.98, "La34": 1.06}, "hirshfeld_spins": {"La3": 0.09, "La15": -0.09, "La34": 0.07, "La7": -0.05}, "localised orbitals over the valence edge of amorphous La₂O₃": [{"eV": 3.44, "spin": "up", "filling": 1.0, "largest_shares": {"La24": 0.17, "H196": 0.15, "La3": 0.11, "La12": 0.1}}, {"eV": 3.51, "spin": "down", "filling": 1.0, "largest_shares": {"La15": 0.17, "La24": 0.14, "La12": 0.12, "H196": 0.08}}, {"eV": 4.82, "spin": "down", "filling": 0.0, "largest_shares": {"La7": 0.09, "La15": 0.09, "H196": 0.07, "La24": 0.07}}]}, "end": {"iao_charges": {"H196": -0.36, "H197": -0.31, "La15": 1.16, "La12": 1.02, "La24": 1.14, "La34": 1.17}, "localised orbitals over the valence edge of amorphous La₂O₃": [{"eV": 0.57, "spin": "both", "filling": 1.0, "largest_shares": {"H197": 0.53, "H196": 0.13}}, {"eV": 5.03, "spin": "both", "filling": 0.0, "largest_shares": {"H196": 0.14, "La15": 0.08, "La7": 0.06, "O167": 0.05}}]}}, "ends_in_HSE06": {"start": [{"atom": "H196", "bonds_angstrom": {"H197": 0.76, "La12": 2.783, "La34": 2.798}, "bond_angles_degrees": [94.1, 107.6, 140.4]}, {"atom": "H197", "bonds_angstrom": {"H196": 0.76}}, {"atom": "La15", "bonds_angstrom": {"O84": 2.374, "O167": 2.389, "O140": 2.418, "O63": 2.491, "O187": 2.494}}, {"atom": "La12", "bonds_angstrom": {"O168": 2.292, "O88": 2.389, "O134": 2.393, "O167": 2.438, "O74": 2.675, "H196": 2.783}}, {"atom": "La24", "bonds_angstrom": {"O142": 2.385, "O131": 2.403, "O48": 2.406, "O45": 2.423, "O187": 2.81, "O181": 2.908}}, {"atom": "La34", "bonds_angstrom": {"O89": 2.224, "O190": 2.372, "O126": 2.477, "O64": 2.615, "O63": 2.667, "O45": 2.684, "H196": 2.798}}], "end": [{"atom": "H196", "bonds_angstrom": {"La15": 2.534, "La24": 2.673, "La12": 2.782}, "bond_angles_degrees": [91.5, 109.6, 152.4]}, {"atom": "H197", "bonds_angstrom": {"La15": 2.488, "La12": 2.558, "La25": 2.771}, "bond_angles_degrees": [88.5, 88.8, 98.1]}, {"atom": "La15", "bonds_angstrom": {"O140": 2.412, "O167": 2.413, "O84": 2.46, "O63": 2.47, "H197": 2.488, "H196": 2.534, "O187": 2.587}}, {"atom": "La12", "bonds_angstrom": {"O168": 2.33, "O167": 2.399, "O134": 2.406, "O88": 2.459, "H197": 2.558, "O74": 2.578, "H196": 2.782}}, {"atom": "La24", "bonds_angstrom": {"O48": 2.343, "O131": 2.374, "O142": 2.418, "O45": 2.451, "H196": 2.673, "O187": 2.718, "O181": 2.828}}, {"atom": "La34", "bonds_angstrom": {"O89": 2.22, "O190": 2.325, "O64": 2.574, "O63": 2.585, "O126": 2.592, "O45": 2.69}}]}, "near_atoms_in_HSE06_angstrom": {"start": {"H197": [0.0, 0.0, 0.0], "H196": [0.12, -0.43, -0.61], "O190": [2.39, 0.97, 0.53], "O186": [-0.42, 1.2, 2.46], "O74": [-2.65, 1.11, -0.54], "La34": [2.6, -1.38, 0.29], "O168": [-0.98, -0.15, -2.83], "La19": [-0.89, 2.49, -1.45], "La12": [-2.35, -1.38, -1.47], "O63": [1.07, -1.6, 2.47], "O89": [2.37, -0.94, -1.88], "O167": [-2.87, -1.42, 0.91], "O48": [0.71, 3.27, 0.17], "La25": [-2.89, 0.93, 1.66], "La15": [-1.24, -2.51, 2.28], "La3": [0.88, -1.77, -3.45], "Si125": [-0.82, 0.55, 3.89], "O140": [-1.94, -0.54, 3.5], "O45": [2.79, -4.04, 0.52], "O64": [4.56, -0.69, 1.88], "O177": [-2.86, 4.25, -0.41], "O134": [-2.8, -3.33, -2.79], "O88": [-4.14, -0.88, -2.97], "O126": [4.73, -2.13, -0.72], "O131": [-0.47, 4.84, -1.95], "La20": [4.38, -0.58, -2.99], "La24": [0.84, -5.34, -0.11], "O187": [-0.8, -4.96, 2.14], "O84": [-3.25, -3.63, 2.88], "O181": [1.5, 4.83, 2.6], "O142": [2.51, 5.05, -1.71], "O172": [0.54, -4.41, 4.36], "Si106": [0.15, 5.38, 3.28], "O73": [-5.18, 1.23, -4.81]}, "top, those over 0.1 Å from the start": {}, "end, those over 0.1 Å from the start": {"H197": [-0.67, -0.61, 0.48], "H196": [-0.49, -3.08, -0.2], "O190": [2.35, 0.94, 0.37], "O186": [-0.32, 1.32, 2.63], "O74": [-2.67, 1.13, -0.66], "La34": [2.41, -1.38, 0.36], "O168": [-0.91, -0.03, -2.78], "La19": [-0.81, 2.34, -1.59], "La12": [-2.27, -1.31, -1.39], "O89": [2.27, -1.3, -1.85], "O167": [-3.07, -1.44, 0.87], "La25": [-2.7, 0.94, 1.56], "La15": [-1.24, -2.39, 2.12], "O64": [4.34, -0.76, 1.95], "O177": [-2.95, 4.37, -0.39], "O134": [-2.63, -3.29, -2.7], "La20": [4.35, -0.73, -2.8], "La24": [0.78, -5.43, -0.07], "O73": [-5.07, 1.38, -4.9]}}, "other_routes_in_r²SCAN": ["Its start relaxed to quite another structure.", "Its start relaxed to quite another structure and its end relaxed to quite another structure."], "run_times": ["r²SCAN relaxation in our DFT code (195 atoms): 94 s on 16 vCPUs (AMD EPYC).", "r²SCAN single point with a search for lower states in our DFT code, 5 runs (194 to 196 atoms): 114 to 2,188 s each on 16 vCPUs (AMD EPYC, Intel Xeon).", "sketches of the reaction's routes from a model of springs: 4 s on 2 vCPUs (Intel Xeon).", "searches for saddles and their ends with a learned potential, and not DFT (196 atoms): 31 s on one shared H100.", "r²SCAN single point in our DFT code, 4 runs (196 atoms): 56 to 82 s each on 16 vCPUs (AMD EPYC, Intel Xeon).", "r²SCAN relaxation of a reaction's end in our DFT code, 10 runs (194 to 196 atoms): 119 to 546 s each on 16 vCPUs (AMD EPYC, Intel Xeon).", "search of the reaction's routes with the learned potential PET-MAD (196 atoms): 656 s on 16 vCPUs (AMD EPYC).", "r²SCAN elastic band in our DFT code (196 atoms): 1,132 s on 16 vCPUs (Intel Xeon).", "HSE06 relaxation in our DFT code (195 atoms): 438 s on 16 vCPUs (AMD EPYC).", "HSE06 single point with a search for lower states in our DFT code (195 atoms): 28 s on one H200.", "HSE06 relaxation of a reaction's end in our DFT code (196 atoms): 2,223 s on 16 vCPUs (AMD EPYC 9755).", "HSE06 relaxation of a reaction's end in our DFT code, 3 runs (194 to 196 atoms): 20 s each on one H100.", "HSE06 elastic band in our DFT code (196 atoms): 54 s on one H100.", "HSE06 single point with a search for lower states in our DFT code, 4 runs (194 to 196 atoms): 32 to 103 s each on one H100.", "HISS single point with a search for lower states in our DFT code, 4 runs (194 to 196 atoms): 45 to 108 s each on one H100.", "HISS single point with a search for lower states in our DFT code (195 atoms): 43 s on one H200.", "RPBE single point with a search for lower states in our DFT code, 5 runs (194 to 196 atoms): 129 to 1,154 s each on 16 vCPUs (Intel Xeon, Intel Xeon 6975P-C, Intel Xeon Platinum 8488C).", "r²SCAN+rVV10 single point with a search for lower states in our DFT code, 5 runs (194 to 196 atoms): 142 to 838 s each on 16 vCPUs (AMD EPYC, AMD EPYC 9755, Intel Xeon).", "r²SCAN displacements of hydrogen in our DFT code, 2 runs (196 atoms): 273 to 854 s each on 16 vCPUs (AMD EPYC, Intel Xeon Platinum 8488C)."]}